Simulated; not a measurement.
{"formula": "CdBeTe2", "space_group": "I-42d", "property": "point defect", "of": {"defect": "Li on Be's site"}, "method": {"name": "r²SCAN+rVV10 supercell at one k-point, searched from several starting structures in PBEsol, corrected for its size, and set against HSE06's band edges", "program": "VASP 6.6.1, with our DFT code for the band edges and the permittivity, and pydefect 0.10.1 for the correction", "known_error": "Twenty-four acceptors' levels were 0.26 eV from measured ones on average, and mostly too deep; formation energies were 0.5 eV off for Schottky and Frenkel pairs, nearly all in halides, and a like calculation of neutral oxygen vacancies was 0.8 eV off."}, "notes": ["Charges from +1 to −1 were calculated, in a supercell of 48 atoms whose images lie 11.4 Å apart. There, at one mean-value k-point, away from Γ, VASP relaxed eight defect structures with PBEsol, and then, with r²SCAN+rVV10, the best at each charge that the defect held. A relaxation stops, often at its first step in the second functional, once it is predicted to gain under 4 meV more in the first or 8 meV in the second, and that gain is counted. One that runs out of steps may have up to 50 meV left. The size correction (after Kumagai and Oba) uses a static permittivity of 9.6 to 10.0 by axis.", "The remaining notes are on the crystal's structure and ground state.", "The gap in r²SCAN+rVV10 is typically 20 to 30% too narrow, by our tests.", "With spin–orbit coupling a gap in r²SCAN+rVV10 is usually too narrow, so it needn't be nearer the real one than the gap without."], "caution": "Some of these results are doubtful; see the notes after them.", "values": {"host_band_gap_eV": 2.73, "stable_charges": [0, -1], "transition_levels": [{"charges": "0/-1", "above_valence_band_eV": 0.09, "below_conduction_band_eV": 2.64, "kind": "probably a shallow acceptor"}], "formation_energy_with_fermi_level_at_valence_band_top_eV": {"0": 1.09, "-1": 1.19}, "formation_energy_with_fermi_level_in_mid_gap_eV": -0.18, "growth_for_these_energies": {"favours_the_defect": "most", "chemical_potentials_from_elements_at_0_K_eV": {"Li": -1.77, "Be": -0.92}, "in_equilibrium_with": ["the phases into which the crystal would decompose, in its place", "elemental Te", "solid BeTe from the Materials Project", "solid Li₂Te from the Materials Project"]}, "unpaired_electrons": {"0": 1, "-1": 0}}, "structure": {"cell": {"a": 6.141, "c": 11.774}, "sites": [["Cd", "4a", 0, 0, 0], ["Be", "4b", 0, 0, 0.5], ["Te", "8d", 0.3002, 0.25, 0.125]], "relaxed_in": "r²SCAN+rVV10", "starting_structure": "a calculated one from the Alexandria database"}, "ground_state": {"method": "r²SCAN+rVV10", "program": "our DFT code", "energy_above_hull_meV_per_atom": 18, "magnetic_order": "none"}, "notes_on_the_results": {"notes": ["Aligned by the mean electrostatic potential, HSE06's valence-band top lies 0.25 eV below r²SCAN+rVV10's, and its conduction-band bottom 0.19 eV above r²SCAN+rVV10's, whose gap is 2.29 eV with the supercell's settings. These values leave out spin–orbit coupling, which narrows the ground state's gap by 0.26 eV. Unless it is said below, a deep level stays put while those edges move, so its depth changes by that edge's shift.", "At a charge of 0 the hole has a wide orbital made of the band's own states, so that hole's energy is counted from the valence-band top, and moves with it from r²SCAN to HSE06.", "At a charge of −1, it has 4 Te at 2.61 Å, where Be had 4 Te at 2.46 Å. At a charge of 0, with one unpaired electron and 50% of the atoms' spin on eight Te, it has 4 Te at 2.60 to 2.65 Å, where Be had 4 Te at 2.46 Å.", "These energies put the crystal 18 meV per atom above its competing phases of other formulas, which is within the functional's error, so it is taken as level with them, which narrows the chemical potentials' range or fixes them.", "With the Fermi level less than 1.55 eV below the conduction-band bottom its energy is below zero, so it would form until it had pushed the Fermi level back.", "The level (0/−1) is probably shallow, since nearly all of its depth is the correction for the cell's size. Only the nearest neighbours are listed, so longer bonds may be left out. HSE06 often makes so wide a gap too narrow, by a few tenths of an eV or, in the widest, by over 2 eV, so levels may lie further from one edge or both than is given, and one just inside the true gap may be missed. The edges' error also passes into the formation energies of charged states, and of those with a shallow or localised carrier."]}, "run_times": {"this_property": ["Our DFT code, r²SCAN single point, 2 runs (8 atoms): 7 s (75 k-points) and 13 s (200 k-points) on 4 vCPUs (AMD EPYC).", "Our DFT code, r²SCAN single point with band energies, 3 runs (8 atoms, 75 k-points): from 10 s (bands at 9 k-points) to 19 s (bands at 49 k-points) on 4 vCPUs (AMD EPYC), summing to 39 s.", "Our DFT code, HSE06 single point with band energies (8 atoms, 75 k-points, bands at 3 k-points): 84 s on 16 vCPUs (AMD EPYC).", "Our DFT code, r²SCAN single point with band energies (8 atoms, 5×5×5 k-mesh, bands at 4 k-points): 8 s on 4 vCPUs (AMD EPYC).", "Our DFT code, r²SCAN DFPT Γ-point phonons, permittivity and Born charges with their ground state (8 atoms, 75 k-points, further k-points of its own for the field's response): 38 s on 16 vCPUs (AMD EPYC).", "pydefect, finite-size charge corrections, 7 runs: 2 to 3 s each on 4 vCPUs (Intel Xeon), summing to 16 s.", "Its runs, timed or not, include those on the perfect crystal, and any on an element, but not those behind its hull of competing phases."]}}